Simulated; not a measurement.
{"formula": "Fe2Co3", "space_group": "I4/mmm", "property": "orbital make-up of the electronic states", "method": {"name": "r²SCAN, with Löwdin's projections of the states", "program": "our DFT code", "known_error": "In our tests on 61 crystals, our DFT code and VASP agreed within 0.05 eV on a centre and 1 point on a share nine times in ten, but another choice of orbitals often changes a share by 10 to 60% of itself, and typically moves a centre by 0.1 eV, or by 0.3 for an early metal's d and 0.7 for a metal's p."}, "notes": ["Our DFT code projects the states on free atoms' orbitals, made orthogonal by Löwdin's method, and our own script averages over energy, so counts and shares are approximate.", "A shell's centre is the mean energy of the middle 80% of its filled states, over all its element's atoms, and its marks are the means around their 10% and 90% points. Its count includes its share of the bonds, so a formally empty shell has one too.", "Energies are from the Fermi level, and states are counted down to −12 eV. A shell may have gaps between its marks, so its centre is a mean and needn't be a level. Weight in a distant band can pull a mark far out, and the centre too.", "Densities of states are of both spins, and are converged to about 5%, except beside narrow peaks and in dips. Those at the Fermi level are averaged over about 0.1 eV, so beside a steep edge they take in its tail.", "The rest of the states lies in shells that aren't named, such as most elements' outer s, or in no orbital, as between the atoms. Most metals' empty p shells aren't projected on, so their neighbours' counts and shares take in part of that weight.", "The remaining notes are on the crystal's structure and ground state.", "r²SCAN can give a metal moments that are too large, or that the real one lacks, and can choose the wrong order."], "structure": {"cell": {"a": 2.826, "c": 14.147}, "sites": [["Fe", "4e", 0, 0, 0.399], ["Co", "2a", 0, 0, 0], ["Co", "4e", 0, 0, 0.199]], "relaxed_in": "r²SCAN", "starting_structure": "a calculated one from the Alexandria database"}, "values": {"filled_shells": {"Fe 3d": {"electrons_per_atom": 6.7, "centre_eV": -3.35, "lower_mark_eV": -5.4, "upper_mark_eV": -1.6}, "Co 3d": {"electrons_per_atom": 7.8, "centre_eV": -2.91, "lower_mark_eV": -5.0, "upper_mark_eV": -1.3}}, "states_at_the_fermi_level_per_eV_per_atom": 0.42, "mean_states_per_eV_per_atom_in_ranges_from_the_fermi_level": {"−1.5 to 0 eV": 0.56, "−0.3 to 0 eV": 0.42, "0 to 0.3 eV": 0.41, "0 to 1.5 eV": 0.96}, "shares_at_the_fermi_level_percent": {"Co 3d": 61, "Fe 3d": 18, "the rest": 22}, "states_at_the_fermi_level_per_eV_per_atom_of_its_element": {"Fe 3d": 0.19, "Co 3d": 0.43}}, "ground_state": {"method": "r²SCAN", "program": "our DFT code", "energy_above_hull_meV_per_atom": 0, "magnetic_order": "ferromagnetic"}, "notes_on_the_results": {"notes": ["Within 1.5 eV of the Fermi level the density of states, per eV and atom and averaged over about 0.1 eV, is highest (2.05) at the upper end of that range. Within 1.5 eV of the Fermi level it is lowest (0.26) at −0.80 eV."]}, "run_times": {"this_property": ["Our DFT code, r²SCAN single point with density of states (5 atoms, 13×13×13 k-mesh, 24×24×24 k-mesh for the density of states, spin-polarised): 38 s on 16 vCPUs (AMD EPYC)."]}}